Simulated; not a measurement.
{"formula": "Mg2SiO4", "space_group": "Pnma", "property": "surface energy and band edges", "of": {"face": "(0 1 0)", "termination": "half a plane of Mg, with O at 0.19 Å beneath it as cut"}, "method": {"name": "r²SCAN on a slab, with HSE06 for the band edges that are marked so", "program": "our DFT code", "known_error": "In our tests on ten faces, ionisation energies were on average 0.4 eV off in HSE06 and 0.8 in r²SCAN, and up to 1.1 and 1.7 too low (MgO), and seven faces' affinities 0.3 and 0.4 eV off on average, and up to 0.9 and 1.2; the surface energy is untested."}, "notes": ["The band edges are the crystal's own, and leave out the face's states in the gap.", "The cut leaves half of one plane on each side, and a face that ends in a whole plane can have very different values.", "The cut breaks 20.7 Mg–O (2.07 to 2.13 Å) bonds per nm², for the two new faces together.", "The slab is bare and stoichiometric. A learned potential (PET-OMat) chose its cut and starting positions, from which r²SCAN relaxed it, with its middle held. A reconstruction may have been missed.", "The remaining notes are on the crystal's structure and ground state.", "The gap in r²SCAN is typically 20 to 30% too narrow, by our tests."], "caution": "The crystal's structure or ground state is in some doubt; see the notes after the results.", "structure": {"cell": {"a": 10.183, "b": 5.974, "c": 4.752}, "sites": [["Mg", "4a", 0, 0, 0], ["Mg", "4c", 0.2233, 0.25, 0.4911], ["Si", "4c", 0.4062, 0.25, 0.9259], ["O", "4c", 0.0535, 0.25, 0.722], ["O", "4c", 0.4084, 0.25, 0.266], ["O", "8d", 0.163, 0.5326, 0.2765]], "relaxed_in": "r²SCAN", "starting_structure": "a measured one from the Crystallography Open Database", "slab": {"atoms": 84, "thickness_A": 17.9, "surface_cell": {"a": 4.75, "b": 10.18, "gamma": 90.0}}}, "values": {"surface_energy_J_per_m2": 1.67, "ionisation_energy_eV": 7.01, "electron_affinity_eV": 1.35, "ionisation_energy_hse06_eV": 7.8, "electron_affinity_hse06_eV": 1.1, "gap_at_face_eV": 3.94, "filled_surface_states_above_valence_top_eV": 0.5, "empty_surface_states_below_conduction_bottom_eV": 1.21, "tensile_surface_stress_averaged_over_directions_N_per_m": 1.0, "outer_atoms_move_out_from_slab_middle_A": {"Mg": -0.24}}, "ground_state": {"method": "r²SCAN", "program": "our DFT code", "energy_above_hull_meV_per_atom": 0, "magnetic_order": "none"}, "notes_on_the_results": {"notes": ["The remaining notes are on the crystal's structure and ground state.", "Only estimates put some other structures of this formula higher, so one may still be lower. They rest partly on a stored DFT result in ABINIT's r²SCAN, shifted by a fit to the scale of our DFT code's r²SCAN, and partly on structures that a learned potential relaxed, and DFT didn't."]}, "run_times": {"this_property": ["The learned potential PET-OMat, first guess at the structure, which DFT may not use (28 atoms): 10 s on 4 vCPUs (AMD EPYC).", "The learned potential PET-OMat, screening and relaxations of candidate slabs, 4 runs: from 3.1 min (at most 128 atoms, 1 face) to 12 min (at most 128 atoms, 12 faces) on 16 vCPUs (AMD EPYC), summing to 25 min.", "Our DFT code, r²SCAN relaxation in a fixed cell, 6 runs (cell with vacuum): from 21 s (28 atoms, 12 k-points, 5 steps) to 10 min (84 atoms, 8 k-points, 7 steps) on 16 vCPUs, summing to 25 min.", "Our DFT code, r²SCAN single point, 5 runs (28 atoms): from 14 s (9 k-points, cell with vacuum) to 32 s (20 k-points, cell with vacuum) on 4 vCPUs, summing to 1.9 min.", "Our DFT code, r²SCAN single point, 7 runs (cell with vacuum): from 16 s (56 atoms, 6 k-points) to 94 s (84 atoms, 10 k-points) on 16 vCPUs (AMD EPYC), summing to 5.6 min.", "Our DFT code, r²SCAN single point with band energies, 3 runs (cell with vacuum): from 2.4 min to 3.8 min (both of those: 84 atoms, 10 k-points, bands at 18 k-points) on 16 vCPUs (AMD EPYC), summing to 8.8 min.", "Our DFT code, r²SCAN single point with band energies, 2 runs (28 atoms, bands at 1 k-point): 17 s (16 k-points) and 25 s (30 k-points) on 4 vCPUs (Intel Xeon).", "Our DFT code, HSE06 single point, 4 runs: from 51 s (28 atoms, 9 k-points, cell with vacuum) to 16 min (56 atoms, 6 k-points, cell with vacuum) on 16 vCPUs, summing to 32 min.", "Together these used 26 vCPU-hours.", "These runs were for 3 cuts of its faces together."]}}